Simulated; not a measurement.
{"formula": "La10S19", "space_group": "P4_2/n", "property": "surface energy and band edges", "of": {"face": "(1 0 0)", "termination": "S, with La2S2 at 0.18 Å beneath it as cut"}, "method": {"name": "r²SCAN on a slab, with HSE06 for the band edges that are marked so", "program": "dft", "known_error": "In our tests on ten faces, ionisation energies were on average 0.4 eV off in HSE06 and 0.8 in r²SCAN, and up to 1.1 and 1.7 too low (MgO), and seven faces' affinities 0.3 and 0.4 eV off on average, and up to 0.9 and 1.2; the surface energy is untested."}, "notes": ["The cut breaks 18.6 La–S (2.92 to 3.24 Å) bonds per nm², for the two new faces together.", "The slab is bare and stoichiometric. A learned potential (PET-OMat) chose its cut and starting positions, from which r²SCAN relaxed it, with its middle held. A reconstruction may have been missed."], "caution": "Some of these results are doubtful; see the notes after them.", "structure": {"origin_choice": 2, "cell": {"a": 9.164, "c": 16.39}, "sites": [["La", "4e", 0.75, 0.25, 0.113], ["La", "8g", 0.041, 0.1519, 0.3769], ["La", "8g", 0.0562, 0.1465, 0.8986], ["S", "2a", 0.25, 0.25, 0.25], ["S", "4e", 0.75, 0.25, 0.4329], ["S", "8g", 0.0299, 0.6998, 0.2511], ["S", "8g", 0.0485, 0.1509, 0.0754], ["S", "8g", 0.0537, 0.148, 0.5619], ["S", "8g", 0.0822, 0.6098, 0.75]], "relaxed_in": "r²SCAN", "starting_structure": "a calculated one from the Materials Project", "slab": {"atoms": 174, "thickness_A": 27.5, "surface_cell": {"a": 9.16, "b": 16.39, "gamma": 90.0}}}, "values": {"surface_energy_J_per_m2": 0.8, "ionisation_energy_eV": 4.5, "electron_affinity_eV": 3.52, "ionisation_energy_hse06_eV": 4.85, "electron_affinity_hse06_eV": 3.46, "gap_at_face_eV": 0.98, "tensile_surface_stress_averaged_over_directions_N_per_m": 0.4, "outer_atoms_move_out_from_slab_middle_A": {"S": 0.21}}, "ground_state": {"method": "r²SCAN", "program": "dft", "energy_above_hull_meV_per_atom": 0, "magnetic_order": "none"}, "notes_on_the_results": {"notes": ["Another cut of this face, which the learned potential puts about as low or lower, wasn't calculated to the end or failed a check.", "The remaining notes are on the crystal's structure and ground state.", "At its size, the gap in r²SCAN is typically 20 to 40% too narrow, by our tests, and can be under half the real one."]}, "run_times": {"this_property": ["The learned potential PET-OMat, first guess at the structure, which DFT may not use (58 atoms): 9 s on 4 vCPUs (AMD EPYC).", "The learned potential PET-OMat, screening and relaxations of candidate slabs, 4 runs: from 2.1 min (at most 128 atoms, 1 face) to 12 min (at most 200 atoms, 7 faces) on 16 vCPUs (AMD EPYC), summing to 25 min.", "r²SCAN relaxation in a fixed cell, 8 runs (cell with vacuum): from 56 s (58 atoms, 9 k-points, 4 steps) to 10 min (174 atoms, 6 k-points, 5 steps) on 16 vCPUs (Intel Xeon), summing to 37 min.", "r²SCAN single point, 18 runs: from 7 s (58 atoms, 4 k-points, cell with vacuum) to 15 min (174 atoms, 8 k-points, cell with vacuum) on 16 vCPUs, summing to 62 min.", "r²SCAN single point, 2 runs (174 atoms, 24 k-points, cell with vacuum): 20 to 25 min each on 32 vCPUs (Intel Xeon).", "r²SCAN single point with band energies, 6 runs: from 19 s (58 atoms, 18 k-points, bands at 1 k-point) to 16 min (174 atoms, 8 k-points, bands at 10 k-points, cell with vacuum) on 16 vCPUs (Intel Xeon), summing to 42 min.", "HSE06 single point (58 atoms, 4 k-points): 62 s on 32 vCPUs (Intel Xeon).", "HSE06 single point, 4 runs (cell with vacuum): from 2.9 min (58 atoms, 4 k-points) to 15 min (116 atoms, 2 k-points) on 16 vCPUs (Intel Xeon), summing to 38 min.", "Together these used 79 vCPU-hours.", "These runs were for 6 cuts of its faces together."]}}